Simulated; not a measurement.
{"formula": "Hf2MnGe2", "space_group": "C2/m", "property": "magnetic ground state among collinear orders", "method": {"name": "r²SCAN", "program": "dft", "known_error": "On metals of V to Ni other than oxides and halides in our tests, it told rightly whether a magnet has a net moment or is an antiferromagnet in 82 of 96, made strong magnets' net moments 14% too large on average, and gave moments to 13 of 22 that have no magnetic order. Its competing phases and elements may have used any of our builds. Put on one zero, their energies agreed within 0.13 meV per atom in nine of ten, but about one magnetic run in fifty ended in another state."}, "notes": ["The moments are spins alone, and a site's is that within a sphere whose radius is about 0.4 of its atom's shortest bond.", "A label such as Hf1 counts that element's sites, in the structure's order.", "The values with spin–orbit coupling rest on a further run, with no atom moved and the spins started along c. All the others leave it out.", "Plain r²SCAN's moments in the antiferromagnetic metals that we tested were about right where the measured ones are large, but 1 to 2 μB too high where those are about 2 μB or less. Plain r²SCAN also gives moments, small or large, to many metals that have no magnetic order."], "caution": "Some of these results are doubtful; see the notes after them.", "structure": {"cell": {"a": 10.485, "b": 3.83, "c": 9.712, "beta": 118.16}, "sites": [["Hf", "4i", -0.0131, 0, 0.3203], ["Hf", "4i", 0.1939, 0, 0.1078], ["Mn", "4i", 0.2893, 0, 0.6382], ["Ge", "4i", 0.3643, 0, 0.4329], ["Ge", "4i", 0.4737, 0, 0.1156]], "relaxed_in": "r²SCAN", "starting_structure": "a calculated one from the Alexandria database"}, "values": {"magnetic_order": "antiferromagnetic", "kind_of_order_is_decided_in_this_method": true, "net_moment_μB_per_formula_unit": 0.0, "site_moments_μB": {"Hf1": [0.12, -0.12], "Hf2": [0.09, -0.09], "Mn": [3.0, -3.0]}, "with_spin_orbit": {"sizes_of_spin_moments_μB": {"Mn": 3.0}}, "without_it_on_the_same_k_points": {"sizes_of_spin_moments_μB": {"Mn": 3.0}}, "list_of_orders": [{"order": "the ground state's order (spins opposed in all of the Mn–Mn pairs at 3.02 Å, none at 5.23 Å and all at 6.34 Å)", "energy_meV_per_magnetic_atom": -30}, {"order": "spins opposed in none of the Mn–Mn pairs at 3.02 Å, all at 5.23 Å and all at 6.34 Å", "energy_meV_per_magnetic_atom": -15.1}, {"order": "spins opposed in all of the Mn–Mn pairs at 3.02 Å, all at 5.23 Å and all at 6.34 Å", "energy_meV_per_magnetic_atom": -10.6}, {"order": "spins opposed in all of the Mn–Mn pairs at 3.02 Å, all at 5.23 Å and none at 6.34 Å", "energy_meV_per_magnetic_atom": -10.4}, {"order": "parallel spins", "energy_meV_per_magnetic_atom": 0}]}, "ground_state": {"method": "r²SCAN", "program": "dft", "energy_above_hull_meV_per_atom": 69}, "notes_on_the_results": {"notes": ["By their coarse meshes of k-points, the list's energies can be several meV off.", "Spins are opposed in all of the Mn–Mn pairs at 3.08 Å and in none at 3.83 Å.", "This is the lowest state found from 13 collinear starts. The list's distances and energies, per Mn, are from rougher runs with fewer k-points, on the structure relaxed from parallel spins. With the two compared states relaxed and with the full k-points, this state lies 49 meV per Mn below parallel spins. The list leaves out further states, from −1.6 up.", "By our own fit to the orders' energies, the couplings compete. So a non-collinear order, which this search leaves out, may be lower."]}}